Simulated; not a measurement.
{"formula": "Fe6RhIr", "space_group": "P4/mmm", "property": "optical response and colour of a metal", "method": {"name": "r²SCAN", "program": "dft", "known_error": "In our tests on 21 metals, its reflectance near 633 nm missed the measured one by 4 percentage points in the median, but by 19 to 28 in copper, TiN and AuAl₂, and in an earlier test by 38 in VN."}, "notes": ["The spectrum is that of independent particles, without local fields or spin–orbit coupling. The free electrons' damping isn't calculated, but taken as 0.1 eV. The transitions between bands are smeared by 0.1 eV, and their lifetimes, which would smooth peaks and dips, are left out.", "A reflectance is a flat surface's at normal incidence, and the colour is that of its mirror reflection in daylight. They and ε are means over polarisations. The film is free-standing and has that mean ε, and the sunlight is AM1.5G. The sphere is far smaller than the wavelength, and a value for a range is a mean over photon energy. The dip is the lowest clear local minimum from 390 to 750 nm, and its place is only rough.", "These are the figures of the magnetic order that is given, and can change much with that order. The plasma energy and colour can be far off if the moments are false.", "The lowest plasmon is taken as the first energy at which ε₁ rises through zero with an ε₂ under 2, or under 5 if that zero is sharp. The strongest peak of energy loss can lie far higher. Over 8 eV ε₁ often grazes zero, so the plasmon can be many eV wide, and another zero could have counted. Its energy hasn't been tested against measurement.", "The remaining notes are on the crystal's structure and ground state.", "r²SCAN puts the magnetic metals Cr, Fe and Co too low in energy beside many of their compounds, so one that has been made can seem unstable, most of all where that element is among its competing phases.", "The magnetic orders were compared without spin–orbit coupling, which is strong on Rh and Ir, and can change which is lowest.", "r²SCAN can give a metal moments that are too large, or that the real one lacks, and can choose the wrong order."], "values": {"unscreened_plasma_energy_of_free_electrons_eV": 5.27, "polarisation_of_plasmon_and_onset": "none, as they are those of the mean ε", "lowest_plasmon_eV": 15.69, "interband_onset_eV": null, "reflectance_percent": {"450 nm": 50, "550 nm": 59, "633 nm": 61, "650 nm": 61}, "permittivity_at_633_nm": {"ε1": -4.7, "ε2": 25}, "dip_in_reflectance": {"wavelength_nm": 410, "reflectance_percent": 49}, "interband_ε2": {"0.5 eV": 53, "0.75 eV": 56, "1 eV": 33, "1.25 eV": 33, "1.5 eV": 29, "2 eV": 24, "3 eV": 16, "5 eV": 6.9}, "plasmonic_quality_−ε1/ε2_at_633_nm": 0.19, "colour_CIELAB": {"L*": 81, "a*": 0, "b*": 8, "C*": 8}, "sunlight_absorbed_by_an_opaque_piece_percent": 38, "daylight_through_a_10_nm_film_percent": 21, "width_of_hyperbolic_range_eV": 0.0, "absorption_of_a_small_sphere_in_water_um2_per_um3": {"400 to 700 nm": 14, "700 to 1350 nm": 4.5}, "mean_interband_ε2_from_800_to_2500_nm": 41}, "structure": {"cell": {"a": 4.154, "c": 5.867}, "sites": [["Fe", "1a", 0, 0, 0], ["Fe", "1d", 0.5, 0.5, 0.5], ["Fe", "4i", 0, 0.5, 0.2507], ["Rh", "1b", 0, 0, 0.5], ["Ir", "1c", 0.5, 0.5, 0]], "relaxed_in": "r²SCAN", "starting_structure": "a calculated one from the Open Quantum Materials Database"}, "ground_state": {"method": "r²SCAN", "program": "dft", "energy_above_hull_meV_per_atom": 13, "magnetic_order": "ferromagnetic"}, "notes_on_the_results": {"notes": ["The free electrons' plasma energy is 5.27 eV (5.2 across c and 5.3 along c). The mean ε₁ first rises through zero at 2.75 eV, but with an ε₂ of 16 that is too damped to count as a plasmon. The lowest zero that is sharp, or has little loss, is the plasmon at 15.69 eV.", "The mean ε₂ of the transitions between bands is already over 1 at 0.3 eV, the lowest energy that is looked at, so no onset is given. A clear window, in which it stays under 1 just above the plasmon, is looked for only where the plasmon lies under 5 eV.", "The absorption of a small sphere of it in water has no strong, clear peak between 0.5 and 5 eV, but rises to 76 μm² per μm³ by 5 eV. The sphere's plasmon needs ε₁ near −3.5 and a small ε₂.", "From 2.84 eV to 3.03 eV, ε₁ is negative for one polarisation and positive for another. But to count as hyperbolic it has to be larger in size than ε₂ in both, and no such range is 0.05 eV wide. Within that stretch it comes nearest at 2.97 eV, where ε is 0.48 + 16i across c and −0.53 + 16i along c."]}, "run_times": {"this_property": ["r²SCAN single point with independent-particle optics (8 atoms, 864 k-points, 150 bands, k·p interpolation between the k-points, spin-polarised): 5.2 min on 4 vCPUs (AMD EPYC)."]}}